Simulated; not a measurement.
{"formula": "Sc3O3Se", "space_group": "R-3", "property": "band gap", "method": {"name": "HSE06, without phonons or spin–orbit coupling, but for the values that name the coupling", "program": "dft", "known_error": "In our tests on 27 semiconductors to which it gave under 1 eV, HSE06 missed the measured gap by 0.2 eV on average."}, "notes": ["HSE06's band edges were sought on its k-mesh, at points where the ground state's bands lie at or near their edges, and where its own levels pointed to a narrower gap. So a place that symmetry doesn't fix is usually taken from those bands, and is only rough.", "Coordinates of k are in the reciprocal axes of the conventional cell."], "values": {"band_gap_eV": 0.7, "gap_type": "indirect", "valence_top_at": "zone-boundary point k = (0.5, 0, 0.5)", "conduction_bottom_at": "zone-boundary point k = (0, 0, 1.5)", "least_direct_gap_eV": 1.38, "least_direct_gap_at": "near k = (0, 0.13, 1.5)", "band_gap_with_spin_orbit_eV": 0.7}, "structure": {"cell": {"a": 6.119, "c": 19.304}, "sites": [["Sc", "18f", -0.0007, 0.3322, 0.2353], ["O", "18f", 0.0025, 0.3284, 0.1236], ["Se", "6c", 0, 0, 0.3331]], "relaxed_in": "r²SCAN", "starting_structure": "a calculated one from the Alexandria database"}, "ground_state": {"method": "r²SCAN", "program": "dft", "energy_above_hull_meV_per_atom": 103, "band_gap_eV": 0.27, "magnetic_order": "none"}, "notes_on_the_results": {"notes": ["Spin–orbit coupling doesn't change the gap in r²SCAN on this structure, and so is taken not to change HSE06's."]}, "run_times": {"this_property": ["HSE06 single point with band energies (14 atoms, 81 k-points, bands at 5 k-points): 44 s on 16 vCPUs (Intel Xeon).", "r²SCAN+SOC single point with band energies (14 atoms, 81 k-points, with a search for the band edges over many further k-points): 26 s on 16 vCPUs (Intel Xeon).", "Together these used 19 vCPU-minutes.", "Of these, the runs added for a study of the band edges with spin–orbit coupling (methods run: r²SCAN+SOC) used 6.9 vCPU-minutes.", "A calculation may also rest on runs that weren't added for it."]}}